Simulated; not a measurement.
{"formula": "Li6ZnBr8", "space_group": "Fm-3m", "property": "band gap", "method": {"name": "HSE06, without phonons or spin–orbit coupling, but for the values that name the coupling", "program": "dft"}, "notes": ["Coordinates of k are in the reciprocal axes of the conventional cell."], "structure": {"cell": {"a": 10.936}, "sites": [["Li", "24d", 0, 0.25, 0.25], ["Zn", "4a", 0, 0, 0], ["Br", "8c", 0.25, 0.25, 0.25], ["Br", "24e", 0.2407, 0, 0]], "relaxed_in": "r²SCAN", "starting_structure": "a calculated one from the Alexandria database"}, "values": {"band_gap_eV": 4.68, "gap_type": "direct", "valence_top_at": "Γ", "conduction_bottom_at": "Γ", "least_direct_gap_eV": 4.68, "band_gap_with_spin_orbit_eV": 4.6}, "ground_state": {"method": "r²SCAN", "program": "dft", "energy_above_hull_meV_per_atom": 18, "band_gap_eV": 3.95, "magnetic_order": "none"}, "notes_on_the_results": {"notes": ["The valence bands are as high at a point near k = (0.5, 0.5, 0), to within 0.01 eV.", "The gap with spin–orbit coupling is HSE06's, less the 0.08 eV that the coupling takes from the gap in r²SCAN on this structure."], "on_the_method": {"known_error": "In our tests on ten ionic halides to which it gave 4 to 6 eV, HSE06 was 1.1 to 2.6 eV narrower than the measured band gap."}}, "run_times": {"this_property": ["HSE06 single point with band energies (15 atoms, 16 k-points, bands at 2 k-points): 14 s on 16 vCPUs (Intel Xeon).", "r²SCAN+SOC single point with band energies (15 atoms, 3×3×3 k-mesh, with a search for the band edges over many further k-points): 6 s on 16 vCPUs (Intel Xeon).", "Together these used 5.3 vCPU-minutes.", "Of these, the runs added for a study of the band edges with spin–orbit coupling (methods run: r²SCAN+SOC) used 96 vCPU-seconds.", "A calculation may also rest on runs that weren't added for it."]}}